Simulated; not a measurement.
{"formula": "TmPt3", "space_group": "Pm-3m", "property": "electric field gradients and quadrupole couplings", "method": {"name": "r²SCAN", "program": "our DFT code", "known_error": "These runs use's own PAW data, which differ from the ground state's."}, "notes": ["The gradients are for atoms at rest. Vzz is the tensor's principal value of largest size.", "Spin–orbit coupling is left out, which can move the gradients at and beside Pt. In our tests it moved some heavy elements' by next to nothing, and Bi's in Bi₂Se₃ by over half.", "We haven't compared a gradient at Pt with measurement, so the known error doesn't cover it.", "In our tests on five metals of lanthanides with 4f in the core, each relaxed in both codes, our DFT code's and VASP's gradients at atoms other than the lanthanide and Pt differed by up to a quarter, and small ones and their asymmetries by more.", "The remaining notes are on the crystal's structure and ground state.", "Tm is calculated as trivalent, with its 4f electrons held in the core, so their moment and levels are left out. Its PAW file is pslibrary's, regenerated with an added f projector that was set by agreement with VASP.", "The ground state's values with spin–orbit coupling are our DFT code's without it, plus the changes that VASP finds in r²SCAN, since our DFT code can't add it with our PAW files that hold 4f electrons in the core."], "values": {"sites": {"Tm": {"Vzz_1e21_V_per_m2": 0.0}, "Pt": {"Vzz_1e21_V_per_m2": -9.06, "asymmetry": 0.0, "Vzz_axis": "along ⟨100⟩"}}}, "structure": {"cell": {"a": 4.056}, "sites": [["Tm", "1a", 0, 0, 0], ["Pt", "3c", 0, 0.5, 0.5]], "relaxed_in": "r²SCAN", "starting_structure": "a measured one from the Crystallography Open Database"}, "ground_state": {"method": "r²SCAN", "program": "our DFT code", "energy_above_hull_meV_per_atom": 0, "magnetic_order_without_4f_moments": "none"}, "notes_on_the_results": {"notes": ["Among the atoms of Pt, Vzz lies along 3 different directions.", "By Löwdin's projections in our DFT code, Pt's d orbitals hold 8.99 electrons, and dxy + dx²−y² − (dxz + dyz)/2 − dz² is +0.07, with z along the axis of Vzz. These counts move charge from anions to cations, so they compare only between sites with like neighbours, and to about 0.03 electron. A positive imbalance makes Vzz more positive, but uneven p orbitals, which aren't counted, often outweigh it.", "The gradient at Pt is what is left of large parts that cancel."]}, "run_times": {"this_property": ["Our DFT code, r²SCAN single point with electric field gradients (4 atoms, 16,384 k-points): 74 s on 4 vCPUs (Intel Xeon).", "Our DFT code, r²SCAN single point with electric field gradients on a coarser k-mesh as a check (4 atoms, 5,488 k-points): 37 s on 4 vCPUs (Intel Xeon).", "Our DFT code, r²SCAN single point (4 atoms, 3,456 k-points): 11 s on 4 vCPUs (AMD EPYC).", "Together these used 8.1 vCPU-minutes."]}}